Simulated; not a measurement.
{"formula": "NaI", "space_group": "Fm-3m", "property": "sound speeds, the Debye temperature, and rough estimates of the thermal conductivity", "method": {"name": "Christoffel's equation for sound, starting from the crystal as relaxed in rev-vdW-DF2", "program": "VASP 6.6.1", "run_in": "rev-vdW-DF2", "by_quantity": ["Debye temperature, longitudinal speed of sound, transverse speed of sound: rev-vdW-DF2, from the elastic constants"], "in_general": "The elastic constants, from strained cells in the ground state's own method, give the speeds and the Debye temperature. Cahill's model gives the conductivity of a glass, and Slack's formula a rough one for the crystal, with no scattering calculated and the anharmonicity guessed from Poisson's ratio. In our test on 51 measured crystals, with r²SCAN's elastic constants, Slack's was typically off by a factor of 2.6, either way. The ground state's own program gives the stresses. Our own scripts fit the elastic constants to them, and apply the published formulas."}, "structure": {"cell": {"a": 6.442}, "sites": [["Na", "4a", 0, 0, 0], ["I", "4b", 0.5, 0.5, 0.5]], "relaxed_in": "rev-vdW-DF2", "starting_structure": "a measured one from the Crystallography Open Database"}, "values": {"longitudinal_sound_speed_of_a_polycrystal_in_km/s": 2.84, "shear_sound_speed_of_a_polycrystal_in_km/s": 1.62, "Debye_mean_of_the_sound_speeds_in_km/s": 1.78, "highest_sound_speed_in_any_direction_in_km/s": 3.13, "lowest_sound_speed_in_any_direction_in_km/s": 1.42, "acoustic_impedance_of_a_polycrystal_in_MRayl": 10.6, "Debye_temperature_from_the_elastic_constants_in_K": 165, "least_lattice_thermal_conductivity_at_300_K_by_Cahill's_model_in_W/(m_K)": 0.32, "lattice_thermal_conductivity_at_300_K_by_Slack's_formula_in_W/(m_K)": 3.1}, "notes_on_the_results": {"notes": ["Sound, from the elastic constants by VASP's rev-vdW-DF2: in a polycrystal 2.84 km/s lengthwise and 1.62 in shear, from a bulk modulus of 16.9 GPa, a shear modulus of 9.8 GPa and a density of 3.72 g/cm³. Its acoustic impedance is 10.6 MRayl.", "The three waves' speeds in km/s are 3.13, 1.42 and 1.42 along a. Over all directions they range from 1.42 to 3.13.", "Debye temperature: 165 K, from a mean speed of 1.78 km/s, which is over the single crystal's directions and weights the slowest waves most.", "Cahill's model gives 0.32 W/(m K) at 300 K for the conductivity that its lattice would have as a glass, which is roughly the least that it could have.", "Slack's formula gives 3.1 W/(m K) at 300 K, for 2 atoms in the primitive cell and a Grüneisen parameter of 1.53, which is only guessed from Poisson's ratio, 0.26. No scattering of phonons was calculated."]}, "run_times": {"this_calculation": ["The learned potential PET-OMat, finite-difference Hessian to precondition DFT's relaxation, 2 runs (2 atoms): 1 s each on 4 vCPUs (AMD EPYC).", "VASP, rev-vdW-DF2 relaxation in a fixed cell for the elastic constants, 2 runs (2 atoms, 7×7×7 k-mesh, 1 step): 16 to 17 s each on 16 vCPUs (AMD EPYC).", "Together these used 8.9 vCPU-minutes."]}}